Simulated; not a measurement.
{"material": "NiB on 3C-SiC(110)", "family": "contacts to silicon carbide", "design": {"semiconductor": "3C-SiC", "face": "(110)", "contact": "NiB"}, "name": "NiB on 3C-SiC(110)", "semiconductor": "3C-SiC", "semiconductor_face": "(110)", "contact": "NiB", "contact_structure": "relaxed from COD 9008947", "contact_space_group": "Cmcm", "spin": "none, so any magnetic order is left out", "terminating_element": null, "segregated_element": null, "method": "Periodic cells of alternating semiconductor and contact, each with two interfaces and its own orientation of the contact, which takes the strain. The learned potential PET-MAD chose each cell's endings and arrangement. Our DFT code then relaxed all but the semiconductor's middle in r²SCAN (PAW, 480 eV). A barrier joins r²SCAN's Fermi level to the bulk's HSE06 band edges through the electrostatic potential in that middle, with spin–orbit coupling in the valence edge. It and the interface energy are means of the cell's two interfaces. The interface energy is against the bulk semiconductor and the strained contact, whose strain energy is the learned potential's, at the chemical potentials given, which are in the middle of any range that is left free, and against the pure element for any added atoms. That with no reservoir has each cell at the potentials that favour it least, of those that the two crystals allow. A relaxation has settled once its forces are under 0.12 eV/Å and the next step promises under 0.03 eV, or once they are under 0.35 eV/Å and two steps have gained under 0.03 eV.", "check_against_measurements": {"summary": "This method failed its comparison with measurements on such contacts. Against 8 published barriers of cleanly laid or reacted contacts on bare 6H-SiC, it was 0.39 eV off (root mean square), and 0.18 eV too high on average. Seven more, on oxygen-covered 3C-SiC, were 0.71 eV too low. Over all 15, the difference between two contacts was 0.51 eV off, which is worse than the 0.41 eV of predicting none, and had the right sign in only 12 of 23 pairs that differ by 0.2 eV or more. Most compounds, and interface energies, are unchecked. The calculated gaps are 0.11 to 0.14 eV under the measured ones in Hara's thesis (Kyoto University). So these values are this method's, and aren't known to be a real contact's.", "properties": {}}, "notes": ["every interface is clean and at 0 K; the search lets the outer 3 to 4 Å of each crystal mix, which for a reactive metal can take up most or all of the contact, as that may be only 11 Å thick", "the search is short and can miss the lowest arrangement, and the barriers have no image lowering or band bending", "the k-mesh is shifted to leave out the zone's centre, so states at a band's very edge aren't sampled; a negative barrier means that the Fermi level lies in the band, and its size is rough", "VASP supplied the band edges' small steps from the k-mesh to the true extrema, and the spin–orbit shift"], "electron_barrier_eV": 0.62, "hole_barrier_eV": 1.6, "hse06_band_gap_eV": 2.22, "interface_energy_J_per_m2": 2.13, "interface_energy_with_no_reservoir_J_per_m2": 2.59, "values_are": "means over the cells", "cells_without_a_result": 0, "barrier_standard_error_eV": 0.21, "barrier_standard_error_is": "from the difference between a cell's two interfaces", "chemical_potentials_against_the_elements_eV": {"Si": -0.36, "C": -0.36, "Ni": -0.25, "B": -0.25}, "cells": [{"contact_face": "(010)", "contact_strains_percent": [3.9, -0.5], "area_angstrom2": 53.6, "formula": "C50B37Ni47Si53", "electron_barrier_eV": 0.61, "hole_barrier_eV": 1.61, "interface_energy_J_per_m2": 2.06, "rough_electron_barriers_at_the_semiconductors_upper_and_lower_faces_from_the_field_in_its_middle_eV": [0.2, 1.02], "k_mesh": [4, 4, 1], "largest_force_eV_per_angstrom": 0.093, "relaxation_settled": true, "thickest_mixed_layer_angstrom": 0.1, "contact_atoms": 84, "contact_atoms_over_3.6_angstrom_from_the_semiconductors": 54, "structure_from_the_learned_potential": {"lattice_angstrom": [[6.157, 0.0, 0.0], [0.0, 8.707, 0.0], [1.536, 2.113, 33.465]], "species": ["B", "B", "B", "B", "B", "B", "B", "B", "B", "B", "B", "B", "Ni", "Ni", "Ni", "Ni", "Ni", "Ni", "Ni", "Ni", "Ni", "Ni", "Ni", "Si", "Si", "C", "C", "Si", "Si", "Si", "Si", "C", "C", "Si", "Si", "C", "C", "C", "C", "Si", "Si", "C", "Si", "Si", "C", "Si", "C", "Si", "C", "Si", "C", "Si", "C", "Si", "C", "Si", "C", "Si", "C", "Si", "C", "Si", "C", "Si", "C", "Si", "C", "Si", "C", "Si", "C", "Si", "C", "Si", "C", "Si", "C", "Si", "C", "Si", "C", "Si", "C", "Si", "C", "Si", "C", "Si", "C", "Si", "C", "Si", "C", "Si", "C", "Si", "C", "Si", "C", "Si", "C", "Si", "C", "Si", "C", "Si", "C", "Si", "C", "C", "C", "Si", "Si", "Si", "Si", "C", "C", "Si", "C", "C", "Si", "C", "C", "Si", "Si", "B", "Si", "Ni", "Ni", "Ni", "Ni", "Ni", "Ni", "Ni", "Ni", "Ni", "Ni", "Ni", "Ni", "B", "B", "B", "B", "B", "B", "B", "B", "B", "B", "B", "B", "Ni", "Ni", "Ni", "Ni", "Ni", "Ni", "Ni", "Ni", "Ni", "Ni", "Ni", "Ni", "B", "B", "B", "B", "B", "B", "B", "B", "B", "B", "B", "B", "Ni", "Ni", "Ni", "Ni", "Ni", "Ni", "Ni", "Ni", "Ni", "Ni", "Ni", "Ni"], "cartesian_positions_angstrom": [[3.088, 4.113, -14.156], [6.146, 4.113, -14.157], [-0.001, 7.08, -14.106], [3.078, 7.078, -14.105], [3.077, 1.271, -14.048], [0.001, 1.272, -14.047], [1.538, 4.105, -13.26], [4.618, 4.129, -13.206], [1.539, 7.051, -13.169], [4.617, 7.051, -13.151], [1.54, 1.313, -12.997], [4.619, 1.273, -12.991], [6.089, 5.552, -12.704], [3.147, 5.55, -12.702], [0.025, 8.545, -12.552], [3.056, 8.544, -12.552], [3.168, 2.741, -12.56], [6.069, 2.742, -12.56], [1.539, 4.172, -11.365], [1.539, 6.966, -11.195], [4.618, 7.052, -11.179], [1.543, 1.266, -10.867], [4.621, 1.105, -10.852], [0.062, 8.473, -10.085], [3.022, 8.472, -10.086], [4.617, 5.503, -9.978], [1.538, 5.489, -9.911], [6.11, 4.459, -9.905], [3.125, 4.458, -9.906], [1.538, 2.167, -8.601], [4.616, 2.12, -8.598], [3.098, 3.248, -8.483], [6.135, 3.248, -8.483], [4.618, 6.551, -8.435], [1.539, 6.534, -8.406], [0.008, 7.614, -8.404], [3.07, 7.614, -8.404], [1.539, 1.111, -6.978], [4.617, 1.094, -6.969], [6.151, 4.334, -6.922], [3.084, 4.334, -6.922], [4.617, 5.433, -6.911], [0.004, 0.026, -6.927], [3.074, 0.026, -6.927], [1.539, 5.418, -6.899], [4.618, 6.535, -5.386], [3.08, 3.256, -5.384], [4.618, 2.172, -5.406], [3.077, 7.629, -5.387], [1.539, 6.532, -5.381], [6.155, 3.256, -5.384], [1.539, 2.176, -5.407], [6.158, 7.629, -5.387], [0.0, 0.0, -3.848], [4.618, 5.442, -3.848], [0.0, 4.354, -3.848], [4.618, 1.088, -3.848], [3.079, 0.0, -3.848], [1.539, 5.442, -3.848], [3.079, 4.354, -3.848], [1.539, 1.088, -3.848], [1.539, 2.177, -2.309], [0.0, 7.619, -2.309], [1.539, 6.531, -2.309], [0.0, 3.265, -2.309], [4.618, 2.177, -2.309], [3.079, 7.619, -2.309], [4.618, 6.531, -2.309], [3.079, 3.265, -2.309], [3.079, 4.354, -0.77], [1.539, 1.088, -0.77], [3.079, 0.0, -0.77], [1.539, 5.442, -0.77], [6.157, 4.354, -0.77], [4.618, 1.088, -0.77], [6.157, 0.0, -0.77], [4.618, 5.442, -0.77], [4.618, 6.531, 0.77], [3.079, 3.265, 0.77], [4.618, 2.177, 0.77], [3.079, 7.619, 0.77], [1.539, 6.531, 0.77], [0.0, 3.265, 0.77], [1.539, 2.177, 0.77], [0.0, 7.619, 0.77], [0.0, 0.0, 2.309], [4.618, 5.442, 2.309], [0.0, 4.354, 2.309], [4.618, 1.088, 2.309], [3.079, 0.0, 2.309], [1.539, 5.442, 2.309], [3.079, 4.354, 2.309], [1.539, 1.088, 2.309], [1.539, 2.177, 3.848], [0.0, 7.619, 3.848], [1.539, 6.531, 3.848], [0.0, 3.265, 3.848], [4.618, 2.177, 3.848], [3.079, 7.619, 3.848], [4.618, 6.531, 3.848], [3.079, 3.265, 3.848], [3.079, 4.373, 5.344], [1.537, 1.063, 5.434], [3.079, -0.021, 5.474], [1.544, 5.45, 5.344], [0.0, 4.392, 5.322], [4.62, 1.063, 5.434], [0.001, -0.026, 5.47], [4.612, 5.45, 5.344], [0.0, 3.322, 6.801], [3.079, 3.288, 6.843], [4.637, 2.267, 6.875], [1.52, 2.267, 6.876], [4.612, 6.465, 6.906], [1.547, 6.464, 6.906], [0.001, 7.53, 7.021], [3.079, 7.547, 7.036], [0.0, 4.364, 8.346], [4.618, 5.359, 8.418], [1.54, 5.357, 8.419], [3.08, 4.356, 8.398], [4.747, 1.731, 8.653], [1.406, 1.733, 8.654], [0.0, 7.714, 8.945], [3.078, 7.767, 8.984], [-0.003, 1.784, 9.364], [3.077, 1.874, 9.446], [1.408, 3.396, 10.015], [4.754, 3.39, 10.015], [4.612, 6.427, 10.043], [1.544, 6.427, 10.043], [1.471, 0.315, 10.082], [4.684, 0.316, 10.082], [3.076, 4.822, 11.562], [-0.002, 1.874, 11.577], [-0.003, 4.856, 11.591], [3.075, 7.718, 11.623], [-0.003, 7.694, 11.646], [3.076, 1.909, 11.652], [4.61, 6.266, 12.09], [1.539, 6.266, 12.09], [1.525, 3.398, 12.084], [4.626, 3.398, 12.084], [4.617, 0.438, 12.155], [1.532, 0.438, 12.156], [-0.003, 3.372, 13.08], [3.075, 6.246, 13.098], [3.076, 3.397, 13.094], [-0.003, 6.251, 13.118], [-0.003, 0.46, 13.126], [3.075, 0.448, 13.136], [1.53, 1.933, 13.664], [4.624, 1.933, 13.664], [1.54, 4.818, 13.665], [4.614, 4.818, 13.665], [1.54, 7.701, 13.687], [4.613, 7.701, 13.687], [-0.004, 0.477, 15.186], [3.075, 0.477, 15.188], [-0.003, 3.361, 15.174], [3.075, 3.362, 15.175], [-0.004, 6.253, 15.18], [3.075, 6.254, 15.176], [1.535, 1.922, 15.741], [4.614, 1.922, 15.742], [1.535, 4.798, 15.738], [4.614, 4.798, 15.738], [1.536, 7.722, 15.746], [4.612, 7.722, 15.746], [-0.004, 1.922, 16.734], [3.075, 1.924, 16.733], [-0.004, 4.797, 16.714], [3.075, 4.801, 16.709], [-0.004, 7.721, 16.701], [3.074, 7.719, 16.703], [1.534, 3.352, 17.291], [4.621, 3.352, 17.291], [1.538, 6.246, 17.259], [4.616, 6.246, 17.259], [1.537, 0.491, 17.281], [4.617, 0.491, 17.281], [-0.003, 1.952, 18.837], [3.075, 1.962, 18.823], [-0.003, 4.765, 18.778], [3.076, 4.75, 18.782], [-0.004, 7.723, 18.729], [3.075, 7.729, 18.743]]}, "structure_relaxed_in_r2scan": {"lattice_angstrom": [[6.157, 0.0, 0.0], [0.0, 8.707, 0.0], [1.537, 2.115, 33.487]], "species": ["B", "B", "B", "B", "B", "B", "B", "B", "B", "B", "B", "B", "Ni", "Ni", "Ni", "Ni", "Ni", "Ni", "Ni", "Ni", "Ni", "Ni", "Ni", "Si", "Si", "C", "C", "Si", "Si", "Si", "Si", "C", "C", "Si", "Si", "C", "C", "C", "C", "Si", "Si", "C", "Si", "Si", "C", "Si", "C", "Si", "C", "Si", "C", "Si", "C", "Si", "C", "Si", "C", "Si", "C", "Si", "C", "Si", "C", "Si", "C", "Si", "C", "Si", "C", "Si", "C", "Si", "C", "Si", "C", "Si", "C", "Si", "C", "Si", "C", "Si", "C", "Si", "C", "Si", "C", "Si", "C", "Si", "C", "Si", "C", "Si", "C", "Si", "C", "Si", "C", "Si", "C", "Si", "C", "Si", "C", "Si", "C", "Si", "C", "C", "C", "Si", "Si", "Si", "Si", "C", "C", "Si", "C", "C", "Si", "C", "C", "Si", "Si", "B", "Si", "Ni", "Ni", "Ni", "Ni", "Ni", "Ni", "Ni", "Ni", "Ni", "Ni", "Ni", "Ni", "B", "B", "B", "B", "B", "B", "B", "B", "B", "B", "B", "B", "Ni", "Ni", "Ni", "Ni", "Ni", "Ni", "Ni", "Ni", "Ni", "Ni", "Ni", "Ni", "B", "B", "B", "B", "B", "B", "B", "B", "B", "B", "B", "B", "Ni", "Ni", "Ni", "Ni", "Ni", "Ni", "Ni", "Ni", "Ni", "Ni", "Ni", "Ni"], "cartesian_positions_angstrom": [[3.083, 4.126, -14.148], [6.152, 4.126, -14.148], [0.009, 7.067, -14.092], [3.07, 7.067, -14.091], [3.073, 1.271, -14.063], [0.006, 1.271, -14.063], [1.539, 4.107, -13.241], [4.618, 4.131, -13.204], [1.539, 7.063, -13.168], [4.618, 7.068, -13.15], [1.54, 1.312, -12.996], [4.618, 1.264, -12.968], [6.1, 5.544, -12.701], [3.136, 5.544, -12.7], [0.013, 8.556, -12.585], [3.065, 8.556, -12.585], [3.162, 2.73, -12.585], [6.074, 2.729, -12.585], [1.539, 4.128, -11.346], [1.539, 7.007, -11.202], [4.619, 7.044, -11.191], [1.539, 1.239, -10.872], [4.618, 1.108, -10.849], [0.044, 8.463, -10.072], [3.035, 8.462, -10.072], [4.618, 5.506, -9.958], [1.539, 5.494, -9.916], [6.116, 4.482, -9.879], [3.119, 4.482, -9.878], [1.539, 2.157, -8.619], [4.618, 2.116, -8.607], [3.096, 3.245, -8.49], [6.139, 3.245, -8.49], [4.618, 6.556, -8.415], [1.539, 6.534, -8.402], [0.009, 7.617, -8.399], [3.07, 7.616, -8.399], [1.539, 1.111, -6.978], [4.618, 1.097, -6.968], [6.152, 4.332, -6.922], [3.084, 4.332, -6.922], [4.618, 5.432, -6.904], [0.003, 0.028, -6.919], [3.076, 0.028, -6.919], [1.539, 5.418, -6.897], [4.618, 6.538, -5.382], [3.08, 3.256, -5.383], [4.618, 2.172, -5.41], [3.076, 7.628, -5.383], [1.539, 6.532, -5.38], [6.155, 3.256, -5.383], [1.539, 2.176, -5.412], [6.159, 7.628, -5.382], [0.0, 0.0, -3.848], [4.618, 5.442, -3.848], [0.0, 4.354, -3.848], [4.618, 1.088, -3.848], [3.079, 0.0, -3.848], [1.539, 5.442, -3.848], [3.079, 4.354, -3.848], [1.539, 1.088, -3.848], [1.539, 2.177, -2.309], [0.0, 7.619, -2.309], [1.539, 6.531, -2.309], [0.0, 3.265, -2.309], [4.618, 2.177, -2.309], [3.079, 7.619, -2.309], [4.618, 6.531, -2.309], [3.079, 3.265, -2.309], [3.079, 4.354, -0.77], [1.539, 1.088, -0.77], [3.079, 0.0, -0.77], [1.539, 5.442, -0.77], [6.157, 4.354, -0.77], [4.618, 1.088, -0.77], [6.157, 0.0, -0.77], [4.618, 5.442, -0.77], [4.618, 6.531, 0.77], [3.079, 3.265, 0.77], [4.618, 2.177, 0.77], [3.079, 7.619, 0.77], [1.539, 6.531, 0.77], [0.0, 3.265, 0.77], [1.539, 2.177, 0.77], [0.0, 7.619, 0.77], [0.0, 0.0, 2.309], [4.618, 5.442, 2.309], [0.0, 4.354, 2.309], [4.618, 1.088, 2.309], [3.079, 0.0, 2.309], [1.539, 5.442, 2.309], [3.079, 4.354, 2.309], [1.539, 1.088, 2.309], [1.539, 2.177, 3.848], [0.0, 7.619, 3.848], [1.539, 6.531, 3.848], [0.0, 3.265, 3.848], [4.618, 2.177, 3.848], [3.079, 7.619, 3.848], [4.618, 6.531, 3.848], [3.079, 3.265, 3.848], [3.078, 4.372, 5.339], [1.537, 1.056, 5.427], [3.078, -0.028, 5.466], [1.544, 5.448, 5.352], [-0.0, 4.39, 5.322], [4.62, 1.056, 5.427], [-0.0, -0.032, 5.463], [4.612, 5.448, 5.352], [-0.001, 3.314, 6.795], [3.078, 3.276, 6.83], [4.64, 2.246, 6.866], [1.516, 2.246, 6.866], [4.613, 6.46, 6.914], [1.542, 6.46, 6.914], [-0.001, 7.534, 7.028], [3.078, 7.544, 7.04], [-0.001, 4.346, 8.335], [4.616, 5.339, 8.426], [1.539, 5.339, 8.426], [3.078, 4.348, 8.363], [4.753, 1.747, 8.655], [1.402, 1.747, 8.654], [-0.001, 7.714, 8.962], [3.077, 7.763, 8.991], [-0.0, 1.806, 9.363], [3.078, 1.875, 9.441], [1.476, 3.474, 9.978], [4.68, 3.474, 9.978], [4.61, 6.433, 10.043], [1.545, 6.433, 10.043], [1.474, 0.338, 10.076], [4.68, 0.338, 10.076], [3.077, 4.828, 11.581], [-0.002, 1.938, 11.539], [-0.002, 4.849, 11.596], [3.077, 7.731, 11.609], [-0.002, 7.702, 11.63], [3.077, 1.924, 11.643], [4.612, 6.274, 12.088], [1.541, 6.274, 12.088], [1.527, 3.41, 12.094], [4.626, 3.409, 12.094], [4.624, 0.435, 12.151], [1.528, 0.435, 12.151], [-0.002, 3.382, 13.077], [3.076, 6.264, 13.095], [3.076, 3.403, 13.097], [-0.002, 6.265, 13.11], [-0.002, 0.476, 13.102], [3.076, 0.45, 13.129], [1.527, 1.93, 13.659], [4.626, 1.93, 13.66], [1.536, 4.828, 13.679], [4.616, 4.828, 13.679], [1.539, 7.697, 13.703], [4.613, 7.698, 13.703], [-0.002, 0.482, 15.168], [3.076, 0.479, 15.168], [-0.002, 3.356, 15.16], [3.076, 3.362, 15.157], [-0.003, 6.256, 15.181], [3.076, 6.255, 15.172], [1.539, 1.92, 15.751], [4.614, 1.92, 15.751], [1.536, 4.81, 15.754], [4.616, 4.81, 15.754], [1.538, 7.724, 15.769], [4.615, 7.724, 15.769], [-0.002, 1.923, 16.728], [3.076, 1.925, 16.728], [-0.002, 4.795, 16.716], [3.076, 4.799, 16.713], [-0.002, 7.732, 16.705], [3.076, 7.728, 16.706], [1.529, 3.357, 17.312], [4.624, 3.357, 17.312], [1.531, 6.248, 17.294], [4.622, 6.248, 17.294], [1.53, 0.496, 17.311], [4.623, 0.496, 17.311], [-0.002, 1.956, 18.828], [3.076, 1.963, 18.808], [-0.002, 4.766, 18.795], [3.076, 4.764, 18.781], [-0.002, 7.729, 18.754], [3.076, 7.726, 18.745]]}}, {"contact_face": "(010)", "contact_strains_percent": [5.5, -2.1], "area_angstrom2": 53.6, "formula": "C59B40Ni48Si61", "electron_barrier_eV": 0.63, "hole_barrier_eV": 1.6, "interface_energy_J_per_m2": 2.19, "rough_electron_barriers_at_the_semiconductors_upper_and_lower_faces_from_the_field_in_its_middle_eV": [0.73, 0.52], "k_mesh": [4, 4, 1], "largest_force_eV_per_angstrom": 0.081, "relaxation_settled": true, "thickest_mixed_layer_angstrom": 1.2, "contact_atoms": 88, "contact_atoms_over_3.6_angstrom_from_the_semiconductors": 60, "structure_from_the_learned_potential": {"lattice_angstrom": [[6.157, 0.0, 0.0], [0.0, 8.707, 0.0], [-1.341, -3.05, 37.259]], "species": ["B", "B", "B", "B", "B", "B", "B", "B", "B", "B", "B", "B", "Ni", "Ni", "Ni", "Ni", "Ni", "Ni", "Ni", "Ni", "Si", "Ni", "Ni", "Ni", "Ni", "Si", "Si", "C", "C", "C", "Si", "Si", "Si", "C", "C", "Si", "C", "C", "Si", "Si", "C", "Si", "Si", "C", "Si", "Si", "C", "C", "C", "C", "Si", "C", "C", "Si", "Si", "Si", "Si", "C", "Si", "C", "Si", "C", "Si", "C", "Si", "C", "Si", "C", "Si", "C", "Si", "C", "Si", "C", "Si", "C", "Si", "C", "Si", "C", "Si", "C", "Si", "C", "Si", "C", "Si", "C", "Si", "C", "Si", "C", "Si", "C", "Si", "C", "Si", "C", "Si", "C", "Si", "C", "Si", "C", "Si", "C", "Si", "C", "Si", "C", "Si", "C", "Si", "C", "Si", "C", "Si", "C", "Si", "C", "Si", "C", "Si", "C", "Si", "Si", "C", "C", "Si", "Si", "C", "C", "C", "C", "Si", "Si", "C", "C", "Si", "Si", "Si", "Si", "C", "C", "B", "B", "B", "B", "Ni", "Ni", "Ni", "Ni", "Ni", "Ni", "Ni", "Ni", "Ni", "Ni", "Ni", "Ni", "B", "B", "B", "B", "B", "B", "B", "B", "B", "B", "B", "B", "Ni", "Ni", "Ni", "Ni", "Ni", "Ni", "Ni", "Ni", "Ni", "Ni", "Ni", "Ni", "B", "B", "B", "B", "B", "B", "B", "B", "B", "B", "B", "B", "Ni", "Ni", "Ni", "Ni", "Ni", "Ni", "Ni", "Ni", "Ni", "Ni", "Ni", "Ni"], "cartesian_positions_angstrom": [[3.003, 4.769, -16.049], [3.04, 7.725, -16.05], [6.124, 7.733, -16.052], [6.121, 4.787, -16.036], [3.057, 1.908, -15.968], [6.136, 1.913, -15.97], [6.123, 6.253, -15.085], [3.007, 6.262, -15.06], [6.135, 3.376, -14.984], [6.139, 0.442, -14.964], [3.056, 0.45, -14.961], [3.044, 3.314, -14.901], [1.509, 7.723, -14.586], [4.585, 7.713, -14.583], [4.424, 4.854, -14.541], [4.69, 1.871, -14.423], [1.502, 1.858, -14.422], [1.582, 4.76, -14.434], [6.118, 6.339, -13.111], [3.057, 6.392, -13.082], [5.838, 4.09, -13.052], [3.096, 0.45, -12.946], [0.007, 0.339, -12.942], [3.209, 3.057, -12.841], [1.66, 4.525, -11.872], [1.455, 1.891, -11.773], [4.803, 1.813, -11.754], [3.087, 7.701, -11.542], [6.135, 7.686, -11.518], [0.013, 3.188, -11.486], [4.61, 6.628, -11.442], [1.531, 6.715, -11.429], [3.076, 4.364, -10.067], [1.549, 1.084, -10.018], [4.614, 5.429, -10.006], [3.089, 0.025, -10.009], [4.63, 1.076, -9.996], [1.509, 5.447, -9.987], [6.126, 4.324, -9.979], [0.006, 0.011, -9.975], [3.077, 3.263, -8.524], [1.538, 2.177, -8.496], [4.619, 2.178, -8.488], [3.079, 7.617, -8.469], [4.615, 6.53, -8.451], [1.541, 6.535, -8.448], [-0.002, 3.261, -8.452], [0.002, 7.612, -8.453], [1.541, 1.094, -6.942], [4.614, 1.094, -6.937], [3.079, 4.351, -6.948], [1.541, 5.436, -6.927], [4.617, 5.436, -6.925], [3.078, 0.002, -6.928], [-0.001, 0.006, -6.923], [0.0, 4.35, -6.917], [4.616, 6.531, -5.385], [3.078, 3.266, -5.402], [4.617, 2.177, -5.39], [3.078, 7.62, -5.389], [1.54, 6.531, -5.385], [6.158, 3.263, -5.385], [1.54, 2.176, -5.392], [6.157, 7.62, -5.388], [0.0, 0.0, -3.848], [4.618, 5.442, -3.848], [0.0, 4.354, -3.848], [4.618, 1.088, -3.848], [3.079, 0.0, -3.848], [1.539, 5.442, -3.848], [3.079, 4.354, -3.848], [1.539, 1.088, -3.848], [1.539, 2.177, -2.309], [0.0, 7.619, -2.309], [1.539, 6.531, -2.309], [0.0, 3.265, -2.309], [4.618, 2.177, -2.309], [3.079, 7.619, -2.309], [4.618, 6.531, -2.309], [3.079, 3.265, -2.309], [3.079, 4.354, -0.77], [1.539, 1.088, -0.77], [3.079, 0.0, -0.77], [1.539, 5.442, -0.77], [6.157, 4.354, -0.77], [4.618, 1.088, -0.77], [6.157, 0.0, -0.77], [4.618, 5.442, -0.77], [4.618, 6.531, 0.77], [3.079, 3.265, 0.77], [4.618, 2.177, 0.77], [3.079, 7.619, 0.77], [1.539, 6.531, 0.77], [0.0, 3.265, 0.77], [1.539, 2.177, 0.77], [0.0, 7.619, 0.77], [0.0, 0.0, 2.309], [4.618, 5.442, 2.309], [0.0, 4.354, 2.309], [4.618, 1.088, 2.309], [3.079, 0.0, 2.309], [1.539, 5.442, 2.309], [3.079, 4.354, 2.309], [1.539, 1.088, 2.309], [1.539, 2.177, 3.848], [0.0, 7.619, 3.848], [1.539, 6.531, 3.848], [0.0, 3.265, 3.848], [4.618, 2.177, 3.848], [3.079, 7.619, 3.848], [4.618, 6.531, 3.848], [3.079, 3.265, 3.848], [3.078, 4.355, 5.384], [1.539, 1.084, 5.386], [3.079, -0.003, 5.397], [1.539, 5.446, 5.393], [-0.0, 4.355, 5.384], [4.618, 1.084, 5.385], [0.001, -0.003, 5.397], [4.617, 5.445, 5.392], [1.538, 2.167, 6.927], [6.156, 3.263, 6.915], [4.616, 2.166, 6.926], [3.079, 3.264, 6.916], [1.54, 6.542, 6.938], [4.619, 6.541, 6.938], [3.079, 7.618, 6.949], [0.0, 7.619, 6.95], [0.008, 4.374, 8.435], [3.086, 4.374, 8.436], [1.534, 1.058, 8.46], [4.613, 1.057, 8.46], [1.546, 5.461, 8.477], [4.625, 5.46, 8.478], [3.067, 8.689, 8.515], [6.147, 8.69, 8.516], [0.03, 3.264, 9.914], [3.109, 3.263, 9.914], [1.561, 2.181, 9.96], [4.64, 2.18, 9.96], [1.514, 6.442, 10.104], [4.592, 6.443, 10.105], [3.072, 7.653, 10.139], [-0.006, 7.653, 10.14], [0.091, 4.101, 11.202], [3.169, 4.1, 11.203], [0.162, 0.097, 11.308], [3.24, 0.094, 11.309], [1.675, 1.271, 11.973], [4.751, 1.27, 11.973], [1.634, 5.008, 12.01], [4.713, 5.008, 12.01], [1.822, 7.563, 12.119], [4.908, 7.561, 12.119], [3.2, 3.271, 13.312], [0.121, 3.271, 13.312], [3.252, 0.252, 13.598], [0.174, 0.255, 13.599], [3.233, 6.142, 13.65], [0.155, 6.14, 13.651], [4.777, 1.751, 13.963], [1.7, 1.751, 13.963], [4.761, 4.669, 14.004], [1.683, 4.669, 14.004], [4.776, 7.544, 14.09], [1.696, 7.544, 14.091], [1.688, 3.197, 14.956], [1.705, 0.327, 15.065], [1.694, 6.085, 15.097], [4.766, 3.197, 14.956], [4.783, 0.327, 15.065], [4.772, 6.085, 15.097], [0.151, 4.601, 15.584], [0.156, 1.801, 15.548], [0.161, 7.576, 15.661], [3.229, 4.602, 15.584], [3.235, 1.8, 15.548], [3.24, 7.576, 15.661], [1.691, 3.194, 17.064], [1.699, 0.32, 17.108], [1.697, 6.102, 17.118], [4.769, 3.196, 17.063], [4.777, 0.32, 17.108], [4.775, 6.102, 17.118], [0.155, 4.654, 17.63], [0.155, 1.75, 17.616], [0.16, 7.563, 17.676], [3.233, 4.656, 17.628], [3.234, 1.751, 17.616], [3.24, 7.563, 17.676], [0.154, 3.198, 18.617], [0.16, 0.31, 18.663], [0.16, 6.102, 18.655], [3.233, 3.201, 18.615], [3.239, 0.312, 18.662], [3.239, 6.102, 18.657], [4.776, 4.652, 19.175], [4.775, 1.749, 19.177], [4.781, 7.569, 19.22], [1.696, 4.654, 19.176], [1.694, 1.746, 19.178], [1.703, 7.568, 19.219], [0.159, 3.173, 20.66], [0.174, 0.292, 20.724], [0.161, 6.14, 20.685], [3.225, 3.193, 20.643], [3.227, 0.29, 20.717], [3.238, 6.137, 20.692]]}, "structure_relaxed_in_r2scan": {"lattice_angstrom": [[6.157, 0.0, 0.0], [0.0, 8.707, 0.0], [-1.361, -3.023, 37.308]], "species": ["B", "B", "B", "B", "B", "B", "B", "B", "B", "B", "B", "B", "Ni", "Ni", "Ni", "Ni", "Ni", "Ni", "Ni", "Ni", "Si", "Ni", "Ni", "Ni", "Ni", "Si", "Si", "C", "C", "C", "Si", "Si", "Si", "C", "C", "Si", "C", "C", "Si", "Si", "C", "Si", "Si", "C", "Si", "Si", "C", "C", "C", "C", "Si", "C", "C", "Si", "Si", "Si", "Si", "C", "Si", "C", "Si", "C", "Si", "C", "Si", "C", "Si", "C", "Si", "C", "Si", "C", "Si", "C", "Si", "C", "Si", "C", "Si", "C", "Si", "C", "Si", "C", "Si", "C", "Si", "C", "Si", "C", "Si", "C", "Si", "C", "Si", "C", "Si", "C", "Si", "C", "Si", "C", "Si", "C", "Si", "C", "Si", "C", "Si", "C", "Si", "C", "Si", "C", "Si", "C", "Si", "C", "Si", "C", "Si", "C", "Si", "C", "Si", "Si", "C", "C", "Si", "Si", "C", "C", "C", "C", "Si", "Si", "C", "C", "Si", "Si", "Si", "Si", "C", "C", "B", "B", "B", "B", "Ni", "Ni", "Ni", "Ni", "Ni", "Ni", "Ni", "Ni", "Ni", "Ni", "Ni", "Ni", "B", "B", "B", "B", "B", "B", "B", "B", "B", "B", "B", "B", "Ni", "Ni", "Ni", "Ni", "Ni", "Ni", "Ni", "Ni", "Ni", "Ni", "Ni", "Ni", "B", "B", "B", "B", "B", "B", "B", "B", "B", "B", "B", "B", "Ni", "Ni", "Ni", "Ni", "Ni", "Ni", "Ni", "Ni", "Ni", "Ni", "Ni", "Ni"], "cartesian_positions_angstrom": [[3.022, 4.769, -16.065], [3.047, 7.7, -16.052], [6.127, 7.708, -16.056], [6.126, 4.78, -16.05], [3.062, 1.892, -16.002], [6.14, 1.898, -16.008], [6.13, 6.234, -15.085], [3.022, 6.242, -15.068], [6.124, 3.365, -15.021], [6.139, 0.425, -14.99], [3.056, 0.447, -14.988], [3.054, 3.299, -14.953], [1.511, 7.71, -14.616], [4.586, 7.717, -14.61], [4.421, 4.802, -14.517], [4.681, 1.865, -14.482], [1.475, 1.875, -14.484], [1.604, 4.726, -14.464], [6.123, 6.366, -13.119], [3.073, 6.41, -13.093], [5.921, 4.112, -13.07], [3.067, 0.425, -12.97], [0.016, 0.34, -12.951], [3.183, 3.009, -12.875], [1.725, 4.466, -11.83], [1.436, 1.885, -11.761], [4.799, 1.804, -11.764], [3.087, 7.706, -11.548], [6.143, 7.69, -11.53], [-0.004, 3.194, -11.487], [4.612, 6.627, -11.447], [1.539, 6.699, -11.429], [3.074, 4.385, -10.022], [1.545, 1.092, -10.012], [4.614, 5.442, -10.001], [3.086, 0.026, -10.007], [4.623, 1.085, -9.998], [1.493, 5.456, -9.978], [6.115, 4.327, -9.977], [0.002, 0.014, -9.982], [3.076, 3.267, -8.505], [1.536, 2.18, -8.49], [4.616, 2.177, -8.484], [3.075, 7.621, -8.468], [4.613, 6.538, -8.447], [1.534, 6.543, -8.443], [-0.005, 3.263, -8.454], [-0.003, 7.621, -8.45], [1.539, 1.096, -6.936], [4.612, 1.096, -6.933], [3.077, 4.355, -6.94], [1.538, 5.44, -6.924], [4.615, 5.442, -6.924], [3.076, 0.004, -6.927], [-0.003, 0.01, -6.921], [-0.003, 4.352, -6.92], [4.616, 6.532, -5.384], [3.077, 3.267, -5.398], [4.615, 2.177, -5.389], [3.077, 7.622, -5.389], [1.539, 6.532, -5.384], [6.156, 3.266, -5.386], [1.538, 2.176, -5.39], [6.156, 7.622, -5.387], [0.0, 0.0, -3.848], [4.618, 5.442, -3.848], [0.0, 4.354, -3.848], [4.618, 1.088, -3.848], [3.079, 0.0, -3.848], [1.539, 5.442, -3.848], [3.079, 4.354, -3.848], [1.539, 1.088, -3.848], [1.539, 2.177, -2.309], [0.0, 7.619, -2.309], [1.539, 6.531, -2.309], [0.0, 3.265, -2.309], [4.618, 2.177, -2.309], [3.079, 7.619, -2.309], [4.618, 6.531, -2.309], [3.079, 3.265, -2.309], [3.079, 4.354, -0.77], [1.539, 1.088, -0.77], [3.079, 0.0, -0.77], [1.539, 5.442, -0.77], [6.157, 4.354, -0.77], [4.618, 1.088, -0.77], [6.157, 0.0, -0.77], [4.618, 5.442, -0.77], [4.618, 6.531, 0.77], [3.079, 3.265, 0.77], [4.618, 2.177, 0.77], [3.079, 7.619, 0.77], [1.539, 6.531, 0.77], [0.0, 3.265, 0.77], [1.539, 2.177, 0.77], [0.0, 7.619, 0.77], [0.0, 0.0, 2.309], [4.618, 5.442, 2.309], [0.0, 4.354, 2.309], [4.618, 1.088, 2.309], [3.079, 0.0, 2.309], [1.539, 5.442, 2.309], [3.079, 4.354, 2.309], [1.539, 1.088, 2.309], [1.539, 2.177, 3.848], [0.0, 7.619, 3.848], [1.539, 6.531, 3.848], [0.0, 3.265, 3.848], [4.618, 2.177, 3.848], [3.079, 7.619, 3.848], [4.618, 6.531, 3.848], [3.079, 3.265, 3.848], [3.09, 4.353, 5.383], [1.551, 1.083, 5.384], [3.09, -0.004, 5.398], [1.55, 5.444, 5.391], [0.011, 4.353, 5.383], [4.629, 1.084, 5.384], [0.011, -0.003, 5.398], [4.629, 5.445, 5.391], [1.562, 2.162, 6.926], [6.18, 3.257, 6.912], [4.64, 2.162, 6.926], [3.101, 3.257, 6.911], [1.563, 6.533, 6.937], [4.642, 6.534, 6.937], [3.102, 7.611, 6.946], [0.024, 7.611, 6.947], [0.037, 4.362, 8.428], [3.116, 4.362, 8.428], [1.573, 1.052, 8.455], [4.652, 1.053, 8.454], [1.577, 5.453, 8.468], [4.655, 5.454, 8.468], [3.112, 8.679, 8.504], [6.191, 8.679, 8.506], [0.05, 3.255, 9.918], [3.128, 3.255, 9.919], [1.586, 2.168, 9.959], [4.665, 2.168, 9.958], [1.594, 6.403, 10.109], [4.67, 6.404, 10.11], [3.138, 7.639, 10.153], [0.061, 7.639, 10.158], [0.072, 4.149, 11.162], [3.155, 4.152, 11.162], [0.099, 0.11, 11.297], [3.176, 0.103, 11.298], [1.642, 1.284, 11.979], [4.717, 1.282, 11.976], [1.611, 4.993, 12.007], [4.692, 4.999, 12.009], [1.644, 7.569, 12.123], [4.744, 7.569, 12.125], [3.177, 3.29, 13.345], [0.092, 3.285, 13.347], [3.185, 0.255, 13.579], [0.106, 0.261, 13.581], [3.181, 6.166, 13.641], [0.108, 6.163, 13.645], [4.742, 1.768, 13.95], [1.662, 1.77, 13.953], [4.735, 4.687, 14.002], [1.656, 4.688, 14.001], [4.74, 7.556, 14.094], [1.661, 7.556, 14.092], [1.664, 3.216, 14.957], [1.664, 0.342, 15.052], [1.66, 6.104, 15.083], [4.74, 3.216, 14.958], [4.74, 0.345, 15.053], [4.738, 6.101, 15.08], [0.137, 4.609, 15.603], [0.136, 1.812, 15.566], [0.137, 7.59, 15.664], [3.213, 4.612, 15.603], [3.216, 1.812, 15.562], [3.216, 7.59, 15.664], [1.678, 3.206, 17.069], [1.682, 0.323, 17.089], [1.682, 6.109, 17.101], [4.755, 3.204, 17.071], [4.76, 0.319, 17.092], [4.76, 6.114, 17.105], [0.144, 4.662, 17.654], [0.139, 1.763, 17.643], [0.147, 7.575, 17.687], [3.22, 4.663, 17.653], [3.22, 1.764, 17.643], [3.226, 7.575, 17.688], [0.144, 3.21, 18.622], [0.147, 0.323, 18.65], [0.147, 6.115, 18.647], [3.22, 3.211, 18.624], [3.222, 0.324, 18.651], [3.225, 6.116, 18.649], [4.764, 4.665, 19.203], [4.758, 1.767, 19.205], [4.769, 7.573, 19.226], [1.686, 4.671, 19.21], [1.68, 1.764, 19.207], [1.692, 7.572, 19.227], [0.146, 3.199, 20.671], [0.162, 0.307, 20.705], [0.154, 6.138, 20.688], [3.221, 3.204, 20.668], [3.21, 0.308, 20.71], [3.225, 6.138, 20.688]]}}], "notes_on_the_results": {"notes": ["the search could add or remove atoms at the chemical potentials given, as if from a reservoir, and the interface energy includes what that gained; had the two crystals been their only source, with pure elements left over, the same cells would give 2.59 J/m², or less if those elements reacted in turn"]}, "run_times": ["structure search with the learned potential PET-MAD, 2 runs (187 to 208 atoms): 794 to 1,235 s each on 16 vCPUs (AMD EPYC, Intel Xeon).", "r²SCAN relaxation in our DFT code, 2 runs (187 to 208 atoms): 138 to 165 s each on 16 vCPUs (AMD EPYC).", "r²SCAN single point in our DFT code (187 atoms): 1,272 s on 16 vCPUs (AMD EPYC).", "r²SCAN single point in our DFT code (208 atoms): 262 s on 16 vCPUs (AMD EPYC)."]}